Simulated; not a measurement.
{"material": "amorphous Si₅₆C₃₁H₇O₆ at 2.171 g/cm³", "family": "covalent amorphous films", "design": {"base": "Si", "second": "H", "second_percent": 7, "third": "C", "third_percent": 31, "fourth": "O", "fourth_percent": 6, "packing": 88}, "nominal_atomic_percent": {"C": 31.0, "H": 7.0, "O": 6.0, "Si": 56.0}, "method": "One cell of this glass, which learned potentials quenched from the melt and DFT then relaxed. One cell's values scatter about the glass's. Springs hindered gas molecules from forming while it was hot, and O from bonding to C or H. The density is an input. So fast a quench leaves far more dangling bonds than a real film has, and the composition may really crystallise or unmix. VASP then calculated the cells in r²SCAN+rVV10 at one k-point, without spin. A cell counts as relaxed if no force is over 0.15 eV/Å. A learned potential proposes how the ions follow a strain or a field, and directions in which it slides are pinned. That can leave one cell's modulus a fifth too high. The moduli are Voigt's averages, an upper bound. Neighbours are counted within 0.4 Å of the sum of their covalent radii but not across four-membered rings, and their means are over the atoms other than hydrogen. The mean bond length averages each kind of bond's median, and leaves out bonds to hydrogen. The formation energy is from the elements' crystals and molecules, whose runs had their own cutoff and k-meshes, with no correction. The electrons' responses are plain r²SCAN's. The spectrum is of independent electrons on a finer mesh, with the empty bands raised by HSE06's shift. The index is at 633 nm, from ε∞ in a finite field, with that spectrum's dispersion. A defect's absorption can pull a cell's index below √ε∞.", "check_against_measurements": {"summary": "Against measurements on deposited films, at their measured densities, this method's mean error, and its root-mean-square error in a change, were: Young's modulus 15% high and 31% (9 cases, and 4 with no value); index 31% high and 76% (10 cases, and 7 with no value); dielectric constant κ 4% low and 23% (13 cases, and 1 with no value). Over amorphous materials of all sorts, they were 1% high and 2% for 50 bond lengths, and 1% high and 13% for 53 coordination numbers. The index did no better than predicting no change. No formation energy or thermal conductivity was compared.", "properties": {"Young's modulus": {"bar": "missed, with an error in a change of 31%, against a bar of 22% and 143% for predicting no change", "least_change_taken_as_resolved": "37%"}, "dielectric constant κ": {"bar": "missed, with an error in a change of 23%, against a bar of 15% and 40% for predicting no change", "least_change_taken_as_resolved": "27%"}, "mean bond length": {"bar": "missed, with an error in a change of 2.7% among films, against a bar of 2% and 22% for predicting no change", "least_change_taken_as_resolved": "4%"}, "mean coordination number": {"bar": "missed, with an error in a change of 13% (15% among films), against a bar of 10% and 69% for predicting no change", "least_change_taken_as_resolved": "17%"}}, "failed": {"refractive index": "an error in a change of 76%, against a bar of 3.5% and 18% for predicting no change"}}, "atoms_in_the_cell": {"C": 32, "H": 6, "O": 7, "Si": 58}, "density_g_per_cm3": 2.171, "youngs_modulus_gpa": 127.515, "mean_coordination": 3.753, "mean_bond_length_angstrom": 1.998, "formation_energy_ev_per_atom": 0.012, "pressure_gpa": -4.123, "static_dielectric_constant": 12.017, "refractive_index": 2.893, "bulk_modulus_gpa": 66.68, "shear_modulus_gpa": 53.974, "electronic_dielectric_constant": 8.735, "hse06_gap_between_levels_at_gamma_ev": 0.907, "failures": [], "structure_from_the_learned_potential": {"cubic_cell_side_angstrom": 11.769, "positions_angstrom": {"C": [[4.448, 3.301, 9.004], [11.762, 3.099, 3.036], [1.067, 1.331, 5.579], [10.228, 3.031, 5.807], [4.819, 10.489, 7.884], [3.183, 5.716, 7.601], [6.297, 1.819, 7.118], [11.074, 10.569, 4.547], [7.329, 7.018, 4.769], [9.518, 8.267, 5.785], [8.383, 3.819, 8.575], [4.73, 8.92, 4.985], [0.284, 7.617, 4.794], [5.107, 1.745, 1.359], [1.491, 3.653, 7.76], [7.625, 10.12, 4.288], [6.042, 4.97, 6.817], [2.293, 10.87, 3.65], [1.29, 4.518, 4.872], [5.929, 5.831, 9.345], [3.137, 0.907, 7.941], [4.749, 0.415, 10.41], [9.714, 8.426, 2.769], [2.121, 10.196, 6.308], [10.053, 5.45, 4.002], [3.697, 3.074, 6.089], [3.028, 4.177, 2.042], [2.55, 2.166, 11.181], [3.235, 5.091, 10.625], [4.693, 0.165, 5.253], [10.967, 5.809, 6.658], [7.964, 9.826, 0.956]], "H": [[10.396, 8.666, 0.032], [1.069, 4.36, 0.221], [9.131, 10.926, 6.599], [1.367, 7.739, 4.896], [8.586, 7.113, 0.512], [0.82, 5.643, 2.451]], "O": [[9.478, 11.311, 2.447], [2.979, 11.666, 1.068], [8.104, 6.663, 7.73], [6.079, 8.493, 2.511], [4.847, 7.753, 7.586], [6.977, 8.971, 6.872], [5.819, 4.06, 11.618]], "Si": [[8.595, 9.969, 2.718], [11.711, 5.803, 4.884], [2.842, 10.837, 7.932], [3.55, 10.467, 4.971], [6.419, 11.677, 4.298], [3.848, 0.981, 0.19], [5.056, 4.61, 10.264], [2.882, 4.35, 8.863], [1.907, 6.887, 8.368], [9.751, 2.44, 7.543], [7.612, 2.041, 8.464], [7.288, 5.296, 8.275], [9.576, 4.799, 5.748], [2.864, 6.926, 10.584], [10.495, 0.276, 3.506], [6.466, 2.623, 0.332], [1.021, 11.3, 5.178], [11.449, 8.919, 3.56], [1.38, 4.376, 2.994], [9.352, 10.071, 5.416], [8.81, 2.445, 0.983], [10.447, 2.509, 11.058], [4.534, 2.097, 4.751], [3.51, 7.748, 4.015], [4.944, 6.158, 7.822], [3.651, 1.724, 9.525], [9.159, 7.166, 4.086], [0.702, 1.754, 11.652], [9.202, 2.152, 4.505], [3.885, 2.511, 2.577], [4.671, 8.608, 11.229], [6.4, 8.591, 4.128], [1.197, 8.965, 7.462], [7.892, 11.757, 0.583], [2.89, 7.932, 0.942], [4.928, 0.427, 7.106], [2.141, 2.041, 6.877], [0.279, 1.46, 2.187], [0.212, 2.825, 4.954], [10.151, 3.879, 9.265], [1.968, 9.2, 2.808], [2.506, 4.496, 6.304], [9.966, 3.741, 2.921], [7.136, 5.219, 5.373], [6.944, 1.952, 5.266], [6.125, 9.517, 1.174], [6.664, 0.943, 10.467], [4.418, 10.448, 9.747], [6.002, 0.151, 1.968], [5.335, 9.063, 6.852], [9.233, 8.385, 0.895], [11.136, 7.712, 6.439], [2.5, 3.98, 0.142], [5.155, 3.332, 7.251], [2.391, 0.547, 2.513], [3.638, 6.102, 2.296], [0.134, 5.001, 8.069], [7.955, 7.711, 6.495]]}}, "structure_relaxed_by_dft": {"cubic_cell_side_angstrom": 11.769, "positions_angstrom": {"C": [[4.448, 3.265, 9.006], [11.722, 3.084, 3.052], [1.062, 1.335, 5.582], [10.243, 3.046, 5.878], [4.743, 10.463, 7.908], [3.189, 5.698, 7.602], [6.311, 1.769, 7.138], [11.055, 10.602, 4.54], [7.331, 7.049, 4.796], [9.521, 8.297, 5.805], [8.428, 3.817, 8.525], [4.744, 8.951, 4.982], [0.306, 7.655, 4.831], [5.119, 1.744, 1.366], [1.486, 3.64, 7.737], [7.643, 10.136, 4.295], [6.017, 4.919, 6.836], [2.267, 10.899, 3.621], [1.285, 4.531, 4.867], [5.94, 5.787, 9.324], [3.11, 0.871, 7.961], [4.793, 0.421, 10.417], [9.726, 8.445, 2.777], [2.147, 10.202, 6.232], [10.037, 5.471, 4.034], [3.696, 3.039, 6.098], [2.976, 4.157, 2.009], [2.537, 2.116, 11.175], [3.24, 5.061, 10.616], [4.697, 0.165, 5.254], [10.964, 5.837, 6.672], [7.976, 9.831, 0.954]], "H": [[10.427, 8.644, 0.021], [1.02, 4.351, 0.153], [9.128, 10.973, 6.603], [1.392, 7.769, 4.919], [8.598, 7.107, 0.527], [0.728, 5.622, 2.408]], "O": [[9.456, 11.331, 2.439], [3.012, 11.649, 1.077], [8.069, 6.678, 7.719], [6.14, 8.484, 2.515], [4.872, 7.722, 7.554], [6.967, 9.015, 6.893], [5.818, 4.041, 11.611]], "Si": [[8.594, 9.968, 2.72], [11.718, 5.832, 4.897], [2.766, 10.799, 7.909], [3.542, 10.485, 4.931], [6.42, 11.661, 4.288], [3.867, 0.972, 0.192], [5.047, 4.563, 10.254], [2.878, 4.325, 8.86], [1.937, 6.86, 8.4], [9.751, 2.517, 7.631], [7.638, 2.021, 8.472], [7.312, 5.277, 8.265], [9.569, 4.807, 5.776], [2.913, 6.911, 10.605], [10.491, 0.302, 3.476], [6.475, 2.621, 0.34], [1.01, 11.32, 5.132], [11.455, 8.95, 3.57], [1.318, 4.369, 2.981], [9.352, 10.107, 5.418], [8.831, 2.432, 0.918], [10.601, 2.654, 11.142], [4.56, 2.111, 4.738], [3.627, 7.84, 3.808], [4.942, 6.14, 7.817], [3.639, 1.698, 9.541], [9.168, 7.206, 4.115], [0.685, 1.371, 11.518], [9.206, 2.163, 4.566], [3.872, 2.51, 2.581], [4.633, 8.622, 11.255], [6.433, 8.616, 4.143], [1.288, 8.966, 7.434], [7.926, 0.005, 0.606], [2.741, 7.949, 0.933], [4.891, 0.409, 7.116], [2.145, 2.022, 6.876], [0.242, 1.473, 2.117], [0.209, 2.836, 4.973], [10.149, 3.994, 9.348], [1.94, 9.224, 2.768], [2.51, 4.482, 6.3], [9.93, 3.739, 2.937], [7.135, 5.257, 5.425], [6.935, 1.916, 5.269], [6.129, 9.514, 1.187], [6.71, 0.94, 10.479], [4.672, 10.446, 9.784], [6.003, 0.132, 1.956], [5.315, 9.064, 6.846], [9.256, 8.387, 0.896], [11.132, 7.747, 6.473], [2.447, 3.932, 0.097], [5.155, 3.275, 7.273], [2.368, 0.581, 2.486], [3.334, 6.113, 2.332], [0.144, 4.993, 8.066], [7.946, 7.754, 6.502]]}}, "run_times": ["melt and quenches on learned NEPs in LAMMPS, and an anneal on PET-MAD-S 1.6, 6 runs (103 to 107 atoms): 2,704 to 3,799 s each on 4 vCPUs (AMD EPYC, Intel Xeon).", "r²SCAN+rVV10 relaxation in VASP, 5 runs (103 to 107 atoms): 485 to 1,060 s each on 16 vCPUs (AMD EPYC, Intel Xeon).", "r²SCAN response to a field in VASP, with no result: 58 s on 16 vCPUs (Intel Xeon).", "r²SCAN+rVV10 elastic constants in VASP, 5 runs (103 to 107 atoms): 979 to 2,693 s each on 16 vCPUs (AMD EPYC, Intel Xeon).", "HSE06 levels in VASP, 3 runs (103 to 107 atoms): 95 to 162 s each on 16 vCPUs (AMD EPYC, Intel Xeon).", "r²SCAN optical spectrum in VASP, 3 runs (103 to 107 atoms): 404 to 622 s each on 16 vCPUs (AMD EPYC, Intel Xeon).", "r²SCAN response to a field in VASP, 2 runs (103 to 107 atoms): 1,191 to 3,506 s each on 16 vCPUs (AMD EPYC, Intel Xeon).", "r²SCAN response to a field in VASP (again, by damped steps, as the Born charges had missed their sum rule), 2 runs (103 to 107 atoms): 4,467 to 5,349 s each on 16 vCPUs (AMD EPYC, Intel Xeon).", "r²SCAN+rVV10 force constants in VASP, 2 runs (103 to 107 atoms): 670 to 1,024 s each on 16 vCPUs (AMD EPYC, Intel Xeon)."]}